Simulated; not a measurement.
{"formula": "BaPt2In2", "space_group": "I4/mmm", "property": "electric field gradients and quadrupole couplings", "method": {"name": "r²SCAN", "program": "dft", "known_error": "These runs use's own PAW data, which differ from the ground state's."}, "notes": ["The gradients are for atoms at rest. Vzz is the tensor's principal value of largest size. A coupling is the size of eQVzz/h, for the isotope's tabulated quadrupole moment Q (Stone, IAEA, INDC(NDS)-0833, 2021).", "Spin–orbit coupling is left out, which can move the gradients at and beside Pt and In. In our tests it moved some heavy elements' by next to nothing, and Bi's in Bi₂Se₃ by over half.", "We haven't compared a gradient at Pt with measurement, so the known error doesn't cover it."], "caution": "Some of these results are doubtful; see the notes after them.", "values": {"sites": {"Ba": {"Vzz_1e21_V_per_m2": -8.93, "asymmetry": 0.0, "isotope": "137Ba", "quadrupole_coupling_size_MHz": 51.0, "highest_NQR_line_MHz": 25.5}, "Pt": {"Vzz_1e21_V_per_m2": 18.6, "asymmetry": 0.0, "Vzz_axis": "along c"}, "In": {"Vzz_1e21_V_per_m2": 3.14, "asymmetry": 0.0, "isotope": "115In", "quadrupole_coupling_size_MHz": 58.7, "highest_NQR_line_MHz": 9.78}}}, "structure": {"cell": {"a": 4.948, "c": 10.315}, "sites": [["Ba", "2a", 0, 0, 0], ["Pt", "4d", 0, 0.5, 0.25], ["In", "4e", 0, 0, 0.3537]], "relaxed_in": "r²SCAN", "starting_structure": "a calculated one from the Open Quantum Materials Database"}, "ground_state": {"method": "r²SCAN", "program": "dft", "energy_above_hull_meV_per_atom": 71, "magnetic_order": "none"}, "notes_on_the_results": {"notes": ["By Löwdin's projections in the DFT code, Pt's d orbitals hold 9.18 electrons, and dxy + dx²−y² − (dxz + dyz)/2 − dz² is −0.08, with z along the axis of Vzz. These counts move charge from anions to cations, so they compare only between sites with like neighbours, and to about 0.03 electron. A positive imbalance makes Vzz more positive, but uneven p orbitals, which aren't counted, often outweigh it.", "The gradient at Pt is what is left of large parts that cancel.", "At Ba and In, a coarser mesh of k-points may change the gradient by up to a quarter, or by 0.04 × 10²¹ V/m² where it is small.", "The remaining notes are on the crystal's structure and ground state.", "Another structure of this formula, one from the Materials Project in space group I4/mmm too but with its atoms arranged differently, lies 70 meV per atom below the crystal."]}, "run_times": {"this_property": ["r²SCAN single point with electric field gradients (5 atoms, 3,200 k-points): 84 s on 4 vCPUs (Intel Xeon).", "r²SCAN single point with electric field gradients on a coarser k-mesh as a check (5 atoms, 1,600 k-points): 43 s on 4 vCPUs (Intel Xeon).", "r²SCAN single point (5 atoms, 800 k-points): 18 s on 4 vCPUs (Intel Xeon).", "Together these used 9.7 vCPU-minutes."]}}